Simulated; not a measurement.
{"material": "amorphous In₄₉Ga₂₂Zn₂₂Sn₇ oxide", "family": "amorphous oxide semiconductors", "design": {"base": "In", "second": "Sn", "second_percent": 7, "third": "Zn", "third_percent": 22, "fourth": "Ga", "fourth_percent": 22}, "nominal_atomic_percent": {"Ga": 9.07, "In": 20.21, "O": 58.76, "Sn": 2.89, "Zn": 9.07}, "method": "One cell of this glass, which learned potentials quenched from the melt and DFT then relaxed. One cell's values scatter about the glass's. Springs kept the hot anions from pairing. So fast a quench leaves more disorder than a real glass has, and the composition may really crystallise or unmix. VASP then calculated the cells in r²SCAN+rVV10 at one k-point, without spin. A cell counts as relaxed if no force is over 0.15 eV/Å. A learned potential proposes how the ions follow a strain or a field, and directions in which it slides are pinned. That can leave one cell's modulus a fifth too high. The moduli are Voigt's averages, an upper bound. Neighbours are counted within 1.32 times the cation's usual distance to its three nearest anions, and their means are over the cations. The mean bond length averages each kind of bond's median. The formation energy is from the elements' crystals and molecules, whose runs had their own cutoff and k-meshes, with no correction. The electrons' responses are plain r²SCAN's. ε∞ is from our DFT code, by perturbation theory on a 3×3×3 mesh, with the cells as VASP had relaxed them. The ions' part of κ is VASP's, with Born charges from a finite field at one k-point. The spectrum is VASP's, of independent electrons on a 3×3×3 mesh, with the empty bands raised by HSE06's shift. Tauc's line is fitted where α is 30,000 to 200,000 per cm, and no gap is given where it ends well below the cells' lowest transitions. The index is at 633 nm, from our DFT code's ε∞, with that spectrum's dispersion.", "check_against_measurements": {"summary": "Against measurements on dense films and bulk glasses of oxides and oxynitrides, this method's mean error, and its root-mean-square error in a change, were: density 1% low and 5% (45 cases); Young's modulus 18% low and 21% (29 cases); index 1% high and 3% (34 cases); dielectric constant κ 3% low and 37% (76 cases); Tauc gap 13% low and 23% (31 cases, and 1 with no value). Over amorphous materials of all sorts, they were 1% high and 2% for 50 bond lengths, and 1% high and 13% for 53 coordination numbers. No formation energy or thermal conductivity was compared. Those cases had ε∞ from VASP's finite field at one k-point, so the index and κ with our DFT code's ε∞ haven't been compared with measurements.", "properties": {"density": {"bar": "met", "least_change_taken_as_resolved": "12%"}, "Young's modulus": {"bar": "missed, with an error in a change of 21% (23% among films), against a bar of 11% and 64% for predicting no change", "least_change_taken_as_resolved": "26%"}, "refractive index": {"bar": "missed, with an error in a change of 4.1% among films, against a bar of 3.5% and 19% for predicting no change", "least_change_taken_as_resolved": "7%"}, "dielectric constant κ": {"bar": "missed, with an error in a change of 37% (45% among films), against a bar of 15% and 90% for predicting no change", "least_change_taken_as_resolved": "57%"}, "mean bond length": {"bar": "missed, with an error in a change of 2.7% among films, against a bar of 2% and 22% for predicting no change", "least_change_taken_as_resolved": "4%"}, "mean coordination number": {"bar": "missed, with an error in a change of 13% (15% among films), against a bar of 10% and 69% for predicting no change", "least_change_taken_as_resolved": "17%"}}}, "atoms_in_the_cell": {"Ga": 9, "In": 21, "O": 60, "Sn": 3, "Zn": 9}, "density_g_per_cm3": 6.601, "youngs_modulus_gpa": 123.554, "mean_coordination": 5.429, "mean_bond_length_angstrom": 2.086, "formation_energy_ev_per_atom": -1.821, "static_dielectric_constant": 15.017, "refractive_index": 2.143, "bulk_modulus_gpa": 124.249, "shear_modulus_gpa": 46.3, "electronic_dielectric_constant": 4.363, "hse06_gap_between_levels_at_gamma_ev": 2.314, "failures": [], "structure_from_the_learned_potential": {"cubic_cell_side_angstrom": 10.784, "positions_angstrom": {"Ga": [[0.116, 4.707, 4.836], [5.928, 2.216, 1.924], [0.471, 6.341, 1.724], [10.7, 9.465, 1.847], [5.323, 0.712, 4.566], [7.313, 0.971, 7.428], [10.264, 1.655, 8.266], [2.88, 2.194, 1.563], [5.512, 0.325, 9.499]], "In": [[6.387, 6.775, 1.082], [0.541, 3.553, 0.045], [6.604, 3.645, 9.928], [1.633, 0.044, 9.654], [6.928, 8.837, 6.081], [4.963, 10.059, 1.443], [3.276, 2.662, 9.1], [4.042, 10.152, 6.902], [4.693, 8.042, 3.726], [9.945, 10.202, 5.372], [8.541, 9.271, 9.066], [5.453, 3.369, 6.677], [6.596, 5.18, 4.313], [8.976, 1.174, 0.132], [9.261, 7.19, 3.842], [8.575, 4.089, 1.926], [3.358, 4.62, 3.407], [1.92, 2.379, 6.078], [2.261, 10.566, 4.086], [4.033, 6.295, 6.262], [10.755, 1.948, 3.379]], "O": [[10.054, 7.869, 9.306], [3.634, 0.994, 5.303], [7.387, 7.534, 10.053], [4.833, 7.931, 7.591], [1.284, 1.54, 8.0], [1.745, 1.179, 2.59], [8.834, 2.182, 7.195], [9.644, 3.672, 3.896], [4.266, 2.664, 2.67], [0.712, 0.916, 5.177], [6.107, 2.222, 8.439], [10.12, 5.484, 8.385], [7.833, 6.019, 2.89], [5.932, 7.035, 5.132], [7.422, 4.064, 5.906], [9.129, 10.388, 1.52], [6.134, 8.468, 2.229], [10.173, 5.187, 0.77], [10.029, 7.727, 1.834], [0.514, 9.36, 3.634], [10.206, 0.108, 9.355], [10.739, 8.36, 6.105], [7.806, 7.637, 7.492], [7.437, 5.112, 0.421], [4.548, 3.753, 10.411], [8.989, 0.89, 4.103], [9.78, 2.835, 9.606], [9.517, 5.857, 5.654], [3.55, 9.537, 2.824], [5.111, 9.453, 10.283], [5.194, 5.253, 7.661], [6.17, 0.558, 2.912], [0.207, 3.809, 6.565], [7.619, 4.973, 8.608], [2.028, 6.406, 6.845], [7.367, 2.458, 0.719], [7.505, 0.25, 9.595], [4.945, 1.165, 0.512], [3.142, 6.726, 4.289], [6.935, 3.344, 3.158], [4.554, 5.766, 1.959], [3.405, 3.285, 7.161], [5.961, 10.414, 7.658], [1.893, 6.728, 0.608], [4.721, 4.516, 4.999], [2.188, 8.873, 8.894], [4.769, 6.624, 10.149], [8.485, 10.274, 6.968], [0.449, 6.193, 3.617], [2.039, 4.487, 9.571], [1.688, 3.706, 4.377], [8.348, 8.955, 4.422], [6.439, 1.623, 5.725], [3.682, 0.551, 8.745], [2.249, 4.088, 1.52], [5.352, 9.701, 5.068], [1.172, 9.634, 0.552], [2.597, 9.184, 5.775], [2.053, 1.892, 10.694], [10.074, 2.494, 1.464]], "Sn": [[6.3, 6.667, 8.53], [3.415, 5.339, 0.256], [8.986, 4.309, 7.176]], "Zn": [[7.916, 10.332, 3.022], [3.958, 8.266, 9.381], [1.445, 7.701, 4.64], [1.559, 8.266, 7.21], [0.937, 8.026, 10.233], [9.013, 6.102, 10.028], [1.21, 5.06, 7.9], [9.776, 7.146, 7.29], [7.995, 2.482, 4.664]]}}, "structure_relaxed_by_dft": {"cubic_cell_side_angstrom": 10.754, "positions_angstrom": {"Ga": [[0.118, 4.694, 4.851], [5.896, 2.246, 1.979], [0.515, 6.335, 1.739], [10.652, 9.45, 1.816], [5.274, 0.732, 4.531], [7.288, 0.967, 7.352], [10.211, 1.643, 8.231], [3.016, 2.081, 1.512], [5.498, 0.318, 9.361]], "In": [[6.448, 6.767, 1.109], [0.572, 3.524, 0.06], [6.625, 3.625, 9.9], [1.612, 0.057, 9.608], [6.891, 8.807, 6.037], [4.923, 10.05, 1.447], [3.303, 2.682, 9.093], [4.011, 10.095, 6.846], [4.669, 7.964, 3.666], [9.906, 10.18, 5.33], [8.514, 9.254, 9.053], [5.433, 3.38, 6.663], [6.573, 5.18, 4.289], [8.932, 1.177, 0.132], [9.256, 7.187, 3.838], [8.59, 4.091, 1.933], [3.345, 4.562, 3.418], [1.915, 2.341, 6.069], [2.237, 10.503, 4.042], [4.002, 6.284, 6.25], [0.017, 1.957, 3.357]], "O": [[10.047, 7.866, 9.283], [3.586, 0.964, 5.308], [7.387, 7.53, 10.037], [4.803, 7.919, 7.573], [1.256, 1.477, 7.945], [1.777, 1.156, 2.546], [8.785, 2.192, 7.161], [9.625, 3.667, 3.881], [4.263, 2.646, 2.827], [0.71, 0.895, 5.143], [6.055, 2.189, 8.421], [10.087, 5.475, 8.387], [7.826, 6.031, 2.876], [5.907, 7.02, 5.121], [7.393, 4.069, 5.886], [9.056, 10.323, 1.464], [6.136, 8.48, 2.214], [10.2, 5.164, 0.79], [10.002, 7.695, 1.804], [0.472, 9.323, 3.613], [10.144, 0.1, 9.338], [10.681, 8.341, 6.085], [7.768, 7.627, 7.474], [7.483, 5.093, 0.411], [4.584, 3.764, 10.402], [8.97, 0.889, 4.048], [9.743, 2.836, 9.58], [9.475, 5.846, 5.649], [3.497, 9.442, 2.779], [5.101, 9.49, 10.259], [5.139, 5.244, 7.674], [6.146, 0.551, 2.881], [0.202, 3.787, 6.578], [7.57, 4.952, 8.558], [1.989, 6.393, 6.812], [7.283, 2.397, 0.712], [7.457, 0.263, 9.554], [4.669, 1.243, 0.662], [3.122, 6.662, 4.262], [6.949, 3.363, 3.148], [4.622, 5.766, 2.0], [3.38, 3.286, 7.145], [5.949, 10.354, 7.574], [1.954, 6.744, 0.645], [4.709, 4.518, 5.009], [2.187, 8.862, 8.866], [4.781, 6.638, 10.149], [8.479, 10.248, 6.942], [0.452, 6.174, 3.625], [2.068, 4.506, 9.568], [1.659, 3.657, 4.368], [8.312, 8.93, 4.401], [6.408, 1.63, 5.69], [3.675, 0.558, 8.685], [2.325, 4.047, 1.516], [5.314, 9.67, 5.007], [1.184, 9.628, 0.543], [2.569, 9.114, 5.73], [2.023, 1.899, 10.627], [10.039, 2.475, 1.457]], "Sn": [[6.277, 6.653, 8.52], [3.453, 5.342, 0.291], [8.955, 4.315, 7.161]], "Zn": [[7.862, 10.277, 2.987], [3.95, 8.262, 9.38], [1.448, 7.654, 4.659], [1.512, 8.254, 7.207], [0.955, 7.997, 10.219], [9.034, 6.101, 10.03], [1.215, 5.048, 7.909], [9.737, 7.139, 7.292], [8.004, 2.478, 4.659]]}}, "run_times": ["r²SCAN response to a field in our DFT code, 4 runs (97 to 102 atoms): 27 to 33 s each on one H100."]}